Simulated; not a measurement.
{"material": "amorphous Sb₂₁Te₅₄.₅Se₂₄.₅", "family": "chalcogenide glasses", "design": {"Ge": 0, "As": 0, "Sb": 21, "Si": 0, "Ga": 0, "chalcogens": {"Te": 69, "Se": 31}}, "nominal_atomic_percent": {"Sb": 21, "Te": 54.51, "Se": 24.49}, "method": "One small cell of this glass, which a learned potential quenched from the melt. r²SCAN-D3 in the DFT code relaxed the atoms without spin, in a cell whose volume the potential had set, and HSE06 was run on the result. A gap lies between a cell's highest filled and lowest empty levels at Γ. The gap without tail states leaves about four orbitals per hundred atoms out of each band. The formation energy is from the elements' crystals, with no correction. The quench is many orders of magnitude faster than any real melt's, and the glass has no hydrogen or pores, so a deposited film may be denser or lighter. This composition may crystallise or unmix when it is really melted. In tests r²SCAN-D3 lowered the potential's resting cells by 20 to 75 meV/atom, so the potential's structures are approximate. No glass with Sb and without Ge was compared with measurements. In such selenides this potential has given Sb four Se at 2.72 Å, where measured Ge–Ga–Sb–Se glasses have three at 2.58 Å, so this network may be its artefact.", "check_against_measurements": "None of these values has been checked against measurements.", "atoms_in_the_cell": {"Sb": 18, "Se": 20, "Te": 45}, "shows_crystalline_order": false, "formation_energy_ev_per_atom": -0.013, "r2scan_gap_ev": 0.219, "r2scan_gap_without_tail_states_ev": 1.014, "hse06_gap_ev": 0.333, "hse06_gap_without_tail_states_ev": 1.311, "relaxation": {"converged": true, "steps": 43, "energy_change_ev": -3.236, "largest_force_left_ev_per_angstrom": 0.042}, "structure_from_the_learned_potential": {"cubic_cell_side_angstrom": 14.073, "positions_angstrom": {"Sb": [[1.227, 5.366, 6.806], [12.326, 8.408, 2.657], [9.869, 3.017, 0.834], [6.402, 8.867, 2.845], [10.341, 6.705, 9.913], [11.657, 13.989, 1.733], [7.638, 6.136, 0.543], [13.873, 8.066, 9.392], [8.327, 11.55, 4.731], [7.737, 8.585, 7.322], [8.78, 12.124, 0.274], [12.361, 12.751, 12.137], [0.28, 9.368, 12.984], [6.658, 4.831, 7.251], [2.197, 1.289, 9.162], [10.212, 3.385, 6.545], [1.012, 8.954, 5.359], [5.731, 13.32, 8.794]], "Se": [[1.967, 7.867, 7.977], [6.081, 5.786, 2.705], [0.055, 3.272, 5.427], [6.723, 10.929, 6.733], [10.367, 11.68, 2.308], [5.681, 7.196, 6.487], [0.21, 10.016, 2.986], [1.11, 7.356, 11.513], [9.364, 5.803, 7.627], [7.722, 6.767, 11.045], [7.587, 12.511, 10.469], [6.471, 11.514, 2.924], [12.801, 5.709, 8.968], [1.645, 6.615, 4.47], [4.502, 8.881, 12.954], [13.281, 12.099, 0.359], [9.732, 5.442, 1.933], [7.968, 8.724, 0.759], [10.012, 0.165, 13.41], [9.853, 1.551, 2.973]], "Te": [[3.091, 12.693, 13.092], [0.211, 11.093, 10.722], [9.643, 13.036, 8.985], [7.643, 2.82, 11.042], [7.888, 2.015, 8.348], [5.427, 1.176, 3.825], [8.833, 8.514, 4.391], [10.517, 10.302, 8.693], [12.544, 2.433, 11.481], [4.221, 5.565, 12.817], [1.44, 0.607, 2.063], [4.464, 5.141, 9.953], [4.579, 1.052, 10.659], [12.08, 7.948, 5.586], [6.834, 2.78, 0.174], [11.022, 0.215, 5.82], [11.908, 10.679, 6.325], [4.023, 11.037, 9.194], [12.105, 4.508, 4.604], [12.76, 5.405, 13.627], [3.662, 6.131, 1.726], [2.987, 12.378, 1.788], [13.3, 13.901, 4.109], [6.433, 0.306, 1.297], [12.685, 2.463, 8.672], [1.883, 12.132, 7.814], [3.54, 1.557, 6.523], [3.066, 12.346, 5.224], [5.466, 11.275, 12.746], [10.001, 4.29, 11.555], [10.057, 10.567, 12.15], [7.534, 0.382, 5.41], [3.799, 9.704, 5.056], [11.616, 8.368, 13.008], [0.028, 6.327, 1.789], [3.836, 4.238, 6.046], [3.525, 9.03, 1.252], [2.627, 3.274, 13.13], [12.785, 13.811, 7.992], [12.864, 2.72, 0.731], [6.551, 8.768, 10.072], [3.129, 2.916, 1.78], [1.896, 4.159, 9.766], [8.021, 4.156, 4.863], [0.642, 0.67, 12.021]]}}, "structure_relaxed_by_dft": {"cubic_cell_side_angstrom": 14.073, "positions_angstrom": {"Sb": [[1.301, 5.494, 7.038], [11.956, 8.41, 2.816], [9.966, 3.001, 1.006], [6.424, 8.84, 2.719], [10.41, 6.612, 10.409], [11.61, 13.955, 2.01], [7.566, 5.934, 0.413], [13.532, 7.98, 9.372], [8.077, 11.446, 5.012], [7.472, 8.354, 7.221], [8.723, 12.215, 0.365], [12.103, 12.801, 12.131], [0.211, 9.559, 13.022], [6.313, 4.5, 7.17], [2.428, 1.721, 9.281], [10.352, 3.927, 6.704], [0.577, 9.188, 5.534], [5.439, 13.488, 8.126]], "Se": [[1.711, 8.105, 8.146], [6.08, 5.79, 2.635], [0.208, 3.428, 5.372], [6.257, 10.617, 6.745], [10.2, 11.786, 2.472], [5.321, 6.874, 6.729], [13.733, 10.177, 3.129], [0.525, 7.208, 11.604], [9.346, 5.905, 8.107], [7.967, 6.969, 11.227], [6.957, 12.531, 10.081], [6.413, 11.522, 2.975], [13.111, 5.375, 8.473], [1.382, 6.847, 4.694], [3.705, 8.69, 12.816], [13.353, 12.089, 0.139], [9.717, 5.484, 1.89], [7.693, 8.561, 0.432], [9.989, 0.129, 13.416], [9.861, 1.567, 3.163]], "Te": [[3.426, 12.387, 12.571], [13.968, 10.882, 10.589], [9.323, 12.634, 9.172], [8.142, 3.031, 10.693], [9.404, 1.865, 8.603], [5.549, 1.051, 3.902], [8.744, 8.537, 4.315], [9.982, 9.93, 8.407], [13.053, 2.288, 11.468], [4.252, 6.069, 12.954], [1.341, 0.334, 1.554], [4.718, 5.552, 10.235], [5.255, 1.794, 9.646], [11.971, 7.774, 5.772], [6.848, 2.633, 0.023], [11.299, 0.061, 6.115], [11.576, 10.59, 6.17], [3.034, 12.269, 9.157], [12.29, 4.615, 4.441], [13.295, 5.226, 13.68], [3.59, 6.139, 2.086], [3.149, 12.364, 1.434], [13.413, 14.03, 4.285], [6.597, 0.188, 1.31], [13.284, 2.254, 8.68], [1.644, 12.542, 6.586], [3.103, 1.556, 6.032], [3.67, 12.154, 4.739], [5.465, 10.605, 13.032], [10.353, 4.236, 11.931], [10.178, 10.591, 12.237], [7.529, 0.389, 5.619], [3.447, 9.345, 4.66], [11.582, 8.61, 13.528], [13.915, 6.238, 2.183], [4.019, 4.109, 5.535], [3.179, 8.969, 1.802], [4.011, 2.704, 13.37], [12.739, 13.499, 8.396], [12.859, 2.703, 0.75], [7.149, 9.103, 10.079], [2.974, 2.58, 1.913], [2.192, 4.543, 9.909], [8.158, 4.281, 5.023], [1.486, 1.151, 12.047]]}}, "run_times": ["a learned potential's quench at 0.5 K/ps in LAMMPS, 4 melts to a run, 4 runs (400 atoms): 4,417 to 4,743 s each on 4 vCPUs (Intel Xeon).", "a learned potential's quench of 6 small cells in LAMMPS (77 atoms): 227 s on 4 vCPUs (AMD EPYC).", "r²SCAN-D3 relaxation, 6 runs (77 to 83 atoms): 301 to 667 s each on 16 vCPUs (AMD EPYC, Intel Xeon).", "r²SCAN-D3 single point, 6 runs (77 to 83 atoms): 9 to 18 s each on 16 vCPUs (AMD EPYC, Intel Xeon).", "HSE06 single point, 6 runs (77 to 83 atoms): 32 to 71 s each on 16 vCPUs (AMD EPYC, Intel Xeon)."]}